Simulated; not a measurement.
{"formula": "Lu2Mn2O7", "space_group": "Fd-3m", "property": "electric field gradients and quadrupole couplings", "method": {"name": "r²SCAN+U (U = 1.7 eV on Mn)", "program": "dft", "known_error": "In our tests on 74 crystals, none a known magnet or with a U, 83 quadrupole couplings lay typically 10% from the measured ones, but small ones can be far off, and in four salts with nearly degenerate d orbitals Fe's Mössbauer splittings were mostly 1.6 to 3 times too large."}, "notes": ["The gradients are for atoms at rest. Vzz is the tensor's principal value of largest size. A coupling is the size of eQVzz/h, for the isotope's tabulated quadrupole moment Q (Stone, IAEA, INDC(NDS)-0833, 2021). A site's number counts its element's sites in the structure's order.", "Spin–orbit coupling is left out, which can move the gradients at and beside Lu. In our tests it moved some heavy elements' by next to nothing, and Bi's in Bi₂Se₃ by over half.", "The gradients are those of the magnetic state, whose order, uneven filling of the orbitals or slight distortion can give a site a gradient or an asymmetry that the structure's symmetry forbids. Where it makes a site's atoms differ, the largest is given. An NQR line leaves out the hyperfine field of that order, which would split it.", "The remaining notes are on the crystal's structure and ground state.", "In our tests on oxides, the gap in r²SCAN with a U missed measured ones by 0.5 eV on average, and was about as often too wide as too narrow.", "r²SCAN+U can choose the wrong magnetic order, or give one to a crystal that really has none."], "caution": "Some of these results are doubtful; see the notes after them.", "structure": {"origin_choice": 2, "cell": {"a": 9.811}, "sites": [["Lu", "16c", 0, 0, 0], ["Mn", "16d", 0.5, 0.5, 0.5], ["O", "8a", 0.125, 0.125, 0.125], ["O", "48f", 0.4195, 0.125, 0.125]], "relaxed_in": "r²SCAN+U (U = 1.7 eV on Mn)", "starting_structure": "a calculated one from the Materials Project"}, "values": {"sites": {"Lu": {"Vzz_1e21_V_per_m2": -29.5, "asymmetry": 0.0, "isotope": "175Lu", "quadrupole_coupling_size_MHz": 2485, "highest_NQR_line_MHz": 533}, "Mn": {"Vzz_1e21_V_per_m2": 2.83, "asymmetry": 0.0, "Vzz_axis": "along ⟨111⟩", "isotope": "55Mn", "quadrupole_coupling_size_MHz": 22.6, "highest_NQR_line_MHz": 6.77}, "O1": {"Vzz_1e21_V_per_m2": 0.0}, "O2": {"Vzz_1e21_V_per_m2": 6.83, "asymmetry": 0.96, "isotope": "17O", "quadrupole_coupling_size_MHz": 4.23, "highest_NQR_line_MHz": 1.13}}}, "ground_state": {"method": "r²SCAN+U", "program": "dft", "energy_above_hull_meV_per_atom": 0, "magnetic_order": "ferromagnetic"}, "notes_on_the_results": {"notes": ["Among the atoms of Mn, Vzz lies along 4 different directions.", "By Löwdin's projections, Mn's d orbitals hold 4.93 electrons, and dxy + dx²−y² − (dxz + dyz)/2 − dz² is −0.01, with z along the axis of Vzz. These counts move charge from anions to cations, so they compare only between sites with like neighbours, and to about 0.03 electron. A positive imbalance makes Vzz more positive, but uneven p orbitals, which aren't counted, often outweigh it.", "Where the asymmetry is near 1, Vzz's sign and axis say little."]}, "run_times": {"this_property": ["r²SCAN+U single point with electric field gradients (22 atoms, 6×6×6 k-mesh, spin-polarised): 47 s on 4 vCPUs (AMD EPYC).", "r²SCAN+U single point (22 atoms, 6×6×6 k-mesh, spin-polarised): 62 s on 4 vCPUs (AMD EPYC).", "Together these used 7.3 vCPU-minutes."]}}